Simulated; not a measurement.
{"formula": "NaLaMo2O8", "space_group": "I-4", "property": "electric field gradients and quadrupole couplings", "method": {"name": "r²SCAN", "program": "dft", "known_error": "In our tests on 74 crystals, 83 quadrupole couplings of various elements lay typically 10% from the measured ones, and within 25% four times in five, though small ones can be far off."}, "notes": ["The gradients are for atoms at rest. Vzz is the tensor's principal value of largest size. A coupling is the size of eQVzz/h, for the isotope's tabulated quadrupole moment Q (Stone, IAEA, INDC(NDS)-0833, 2021). A site's number counts its element's sites in the structure's order.", "The remaining notes are on the crystal's structure and ground state.", "In a wide-gap oxide of Ti, V, Nb, Ta, Mo or W, the gap in r²SCAN is typically 0 to 15% below the measured edge of absorption, by our tests."], "values": {"sites": {"Na": {"Vzz_1e21_V_per_m2": -0.33, "asymmetry": 0.0, "Vzz_axis": "along c", "isotope": "23Na", "quadrupole_coupling_size_MHz": 0.821, "highest_NQR_line_MHz": 0.411}, "La": {"Vzz_1e21_V_per_m2": -7.51, "asymmetry": 0.0, "isotope": "139La", "quadrupole_coupling_size_MHz": 37.4, "highest_NQR_line_MHz": 8.01}, "Mo1": {"Vzz_1e21_V_per_m2": 2.66, "asymmetry": 0.0, "isotope": "95Mo", "quadrupole_coupling_size_MHz": 1.41, "highest_NQR_line_MHz": 0.424}, "Mo2": {"Vzz_1e21_V_per_m2": 7.8, "asymmetry": 0.0, "isotope": "95Mo", "quadrupole_coupling_size_MHz": 4.15, "highest_NQR_line_MHz": 1.24}, "O1": {"Vzz_1e21_V_per_m2": 2.7, "asymmetry": 0.35, "isotope": "17O", "quadrupole_coupling_size_MHz": 1.67, "highest_NQR_line_MHz": 0.49}, "O2": {"Vzz_1e21_V_per_m2": 2.57, "asymmetry": 0.34, "isotope": "17O", "quadrupole_coupling_size_MHz": 1.59, "highest_NQR_line_MHz": 0.467}}}, "structure": {"cell": {"a": 5.343, "c": 11.607}, "sites": [["Na", "2a", 0, 0, 0], ["La", "2c", 0, 0.5, 0.25], ["Mo", "2b", 0, 0, 0.5], ["Mo", "2d", 0, 0.5, 0.75], ["O", "8g", 0.1421, 0.2351, 0.4142], ["O", "8g", 0.1464, 0.7392, 0.8321]], "relaxed_in": "r²SCAN", "starting_structure": "a calculated one from the Alexandria database"}, "ground_state": {"method": "r²SCAN", "program": "dft", "energy_above_hull_meV_per_atom": 0, "magnetic_order": "none"}, "run_times": {"this_property": ["r²SCAN single point with electric field gradients (12 atoms, 245 k-points): 8 s on 4 vCPUs (AMD EPYC)."]}}